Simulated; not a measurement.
{"formula": "CaZnCoF6", "space_group": "P-31c", "property": "orbital make-up of the electronic states", "method": {"name": "r²SCAN+U (U = 2.3 eV on Co), with Löwdin's projections of the states", "program": "our DFT code", "known_error": "In our tests on eleven compounds of Cr to Ni, VASP's U, which acts on other orbitals than our DFT code's, gave the d states 1 to 9 points more of the valence edge, in one made the lowest empty state another band's, and moved the d states' centre up by up to 0.4 eV and the anion's p down by up to 0.6 in the five where those were compared, while another choice of orbitals often changes a share by 10 to 60% of itself."}, "notes": ["Our DFT code projects the states on free atoms' orbitals, made orthogonal by Löwdin's method, and our own script averages over energy, so counts and shares are approximate.", "A shell's centre is the mean energy of the middle 80% of its filled states, over all its element's atoms, and its marks are the means around their 10% and 90% points. Its count includes its share of the bonds, so a formally empty shell has one too.", "What a shell has below the lowest energy that is counted, as in the 2s bands of N, O and F, is left out, so its count can be short.", "In our tests against measurement (in arXiv:1505.05245 and arXiv:2007.11150), r²SCAN put the d states of Zn and Cd 1.6 to 3.2 eV too high.", "Energies are from the valence-band top, and states are counted down to −12 eV, or −17 for Zn 3d. A shell may have gaps between its marks, so its centre is a mean and needn't be a level. Weight in a distant band can pull a mark far out, and the centre too.", "The U lowers the filled states of the shell that it acts on and raises the empty ones, so these figures depend on its size.", "The shares of the highest filled and the lowest empty state are means over any states that are degenerate with them. Those within 0.3 eV can differ, since a flatter band nearby can outweigh that state.", "The rest of the states lies in shells that aren't named, such as most elements' outer s, or in no orbital, as between the atoms. Most metals' empty p shells aren't projected on, so their neighbours' counts and shares take in part of that weight.", "The empty d shell of Ca is projected on for the shares, and not for the counts.", "The d shell of Ca is wide enough to take in part of the neighbours' states, so its weight in the filled states can be too high.", "The remaining notes are on the crystal's structure and ground state.", "In our tests on five chlorides and bromides, the gap in r²SCAN with a U was up to 1.5 eV too narrow. We have tested no fluoride, whose gap may be several eV too narrow.", "r²SCAN+U can choose the wrong magnetic order, or give one to a crystal that really has none."], "caution": "The crystal's structure or ground state is in some doubt; see the notes after the results.", "structure": {"cell": {"a": 5.285, "c": 9.688}, "sites": [["Ca", "2b", 0, 0, 0], ["Zn", "2c", "1/3", "2/3", 0.25], ["Co", "2d", "2/3", "1/3", 0.25], ["F", "12i", -0.0019, 0.3484, 0.6376]], "relaxed_in": "r²SCAN+U (U = 2.3 eV on Co)", "starting_structure": "a calculated one from the Alexandria database"}, "values": {"filled_shells": {"Zn 3d": {"electrons_per_atom": 10.0, "centre_eV": -4.01, "lower_mark_eV": -5.5, "upper_mark_eV": -1.8}, "Co 3d": {"electrons_per_atom": 7.1, "centre_eV": -2.03, "lower_mark_eV": -5.3, "upper_mark_eV": 0.0}, "F 2p": {"electrons_per_atom": 5.8, "centre_eV": -3.81, "lower_mark_eV": -5.5, "upper_mark_eV": -2.0}}, "shares_within_0.3_eV_of_the_valence_band_top_percent": {"Co 3d": 88, "F 2p": 11, "the rest": 1}, "shares_within_0.3_eV_of_the_conduction_band_bottom_percent": {"Co 3d": 96, "F 2p": 3, "the rest": 1}, "shares_of_the_highest_filled_state_percent": {"Co 3d": 85, "F 2p": 15}, "shares_of_the_lowest_empty_state_percent": {"Co 3d": 85, "F 2p": 1, "the rest": 14}, "other_spins_edge_below_the_valence_band_top_eV": 0.82, "other_spins_edge_above_the_conduction_band_bottom_eV": 0.3, "top_and_bottom_have_opposite_spins": false}, "ground_state": {"method": "r²SCAN+U", "program": "our DFT code", "energy_above_hull_meV_per_atom": 22, "magnetic_order": "ferromagnetic", "kind_of_order_is_decided_in_this_method": false}, "notes_on_the_results": {"notes": ["The remaining notes are on the crystal's structure and ground state.", "The magnetic order is undecided, since the lowest states are too close to rank with confidence.", "The electrons with a U may settle in several states, and this is the lowest that a search found in this cell."]}, "run_times": {"this_property": ["Our DFT code, r²SCAN+U single point with density of states, 2 runs (18 atoms, 108 k-points, 864-point k-mesh for the density of states, spin-polarised): 34 to 42 s each on 16 vCPUs (AMD EPYC).", "Of these, the runs added for the analysis of the shells (methods run: r²SCAN+U) used 9.1 vCPU-minutes.", "Of these, the runs added for the analysis of the band edges (methods run: r²SCAN+U) used 11 vCPU-minutes.", "A calculation may also rest on runs that weren't added for it."]}}